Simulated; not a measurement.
{"formula": "MgPtF6", "space_group": "C2/m", "property": "spin–orbit splittings at the band edges", "method": {"name": "r²SCAN with spin–orbit coupling", "program": "dft", "known_error": "In our tests on 11 semiconductors with no atom heavier than tellurium, r²SCAN's split-off energies were typically 5% under the measured ones (in Carrier and Wei, arXiv:cond-mat/0403409), while its gaps are usually too narrow, and its spin splittings have had only one test against measurement (Sakano et al., arXiv:1205.3005)."}, "notes": ["The bands, and so the gap, were made self-consistent with spin–orbit coupling, with no atom moved.", "The crystal has an inversion, which with time reversal keeps every level twofold, so no band's spins are split.", "Coordinates of k are in the reciprocal axes of the conventional cell.", "The remaining notes are on the crystal's structure and ground state.", "In our tests on compounds of Rh, Ir, Pd, Pt or Au with oxygen or a halogen, the gap in r²SCAN+rVV10 was typically 30 to 50% narrower than HSE06's, which may itself be too wide."], "caution": "The crystal's structure or ground state is in some doubt; see the notes after the results.", "structure": {"cell": {"a": 4.947, "b": 8.172, "c": 4.953, "beta": 103.25}, "sites": [["Mg", "2a", 0, 0, 0], ["Pt", "2d", 0, 0.5, 0.5], ["F", "4i", 0.2455, 0, 0.7429], ["F", "8j", 0.2391, 0.3472, 0.7475]], "relaxed_in": "r²SCAN+rVV10", "starting_structure": "a calculated one from the Alexandria database"}, "values": {"r²SCAN_gap_without_the_coupling_eV": 2.92, "r²SCAN_gap_with_the_coupling_eV": 2.85, "valence_top_at": "Γ", "conduction_bottom_at": "zone-boundary point k = (0, 1, 0.5)", "valence_spin_splitting_meV": 0, "valence_spin_splitting_coefficient_α_eV_Å": 0, "conduction_spin_splitting_meV": 0, "conduction_spin_splitting_coefficient_α_eV_Å": 0}, "ground_state": {"method": "r²SCAN+rVV10", "program": "dft", "energy_above_hull_meV_per_atom": 51, "magnetic_order": "none"}, "notes_on_the_results": {"notes": ["Without the coupling, neither edge is a threefold level that lies clear of the other bands, so no split-off energy is given.", "The remaining notes are on the crystal's structure and ground state.", "The crystal lies 51 meV per atom above another structure of this formula, one built by analogy with a form of MgPdF₆, in space group R-3."]}, "run_times": {"this_property": ["r²SCAN single point, 2 runs (8 atoms): 7 s (96 k-points) and 13 s (378 k-points) on 4 vCPUs (AMD EPYC).", "r²SCAN single point with band energies, 3 runs (8 atoms, 96 k-points): from 7 s (bands at 15 k-points) to 13 s (bands at 195 k-points) on 4 vCPUs (AMD EPYC), summing to 28 s.", "r²SCAN+SOC single point with band energies (8 atoms, 96 k-points, with a search for the band edges over many further k-points): 8 s on 16 vCPUs (AMD EPYC).", "Together these used 5.3 vCPU-minutes."]}}